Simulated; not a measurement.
{"formula": "C4H16ClN8NpO6", "space_group": "C2/c", "property": "effective masses", "method": {"name": "r²SCAN+rVV10 without spin–orbit coupling or phonons, as the bare bands' conductivity masses, averaged over each edge's carriers at 300 K", "program": "The DFT code and BoltzTraP2 26.3.1", "known_error": "We have no test on magnets or on crystals of molecules or on bands as narrow as its electrons' and holes', whose masses depend strongly on the functional, and whose real carriers often hop as small polarons."}, "notes": ["A carrier's mass is the harmonic mean over directions.", "The distance to the next band is the least at one k-point, among the states within 0.1 eV of the edge.", "A density-of-states mass is that of one band with both spins which would hold as many carriers.", "The moments are held in their order, which a real crystal may have lost at 300 K. Another order, even of nearly the same energy, can halve or double a heavy mass.", "Values are capped at 50 mₑ. A heavier mass is only rough, and the interpolation's noise can make it far too light.", "In reality an actinide's 5f bands are much changed by spin–orbit coupling and by correlation, which are left out, so the figures for any edge that is made of them are only a rough guide.", "Coordinates of k are in the reciprocal axes of the conventional cell.", "The remaining notes are on the crystal's structure and ground state.", "A partly filled 5f shell has several states in r²SCAN, and a calculation can end in one that is up to 0.1 eV per atom above the lowest, with another gap and another ranking of the magnetic orders.", "The ground state's moments on neptunium are the spins alone, without the orbital moments that spin–orbit coupling brings. The real moments on neptunium, and their order, may be quite different, or they may vanish.", "r²SCAN puts the filled 5f levels of neptunium too high and the empty ones too low, so the real gap may be much wider than r²SCAN's.", "With spin–orbit coupling a gap in r²SCAN+rVV10 is usually too narrow, so it needn't be nearer the real one than the gap without.", "r²SCAN+rVV10 can choose the wrong magnetic order, or give one to a crystal that really has none."], "caution": "Some of these results are doubtful; see the notes after them.", "structure": {"cell": {"a": 10.144, "b": 12.137, "c": 11.448, "beta": 101.53}, "sites": [["Np", "4e", 0, 0.216, 0.25], ["C", "8f", 0.0762, 0.3397, 0.9964], ["C", "8f", 0.1209, 0.0353, 0.6718], ["O", "8f", 0.0567, 0.0537, 0.1452], ["O", "8f", 0.1096, 0.2744, 0.0837], ["O", "8f", 0.1641, 0.2149, 0.3512], ["N", "8f", 0.0512, 0.3725, 0.5405], ["N", "8f", 0.1337, 0.1068, 0.586], ["N", "8f", 0.1701, 0.3792, 0.9396], ["N", "8f", 0.1772, 0.0597, 0.7851], ["H", "8f", 0.0747, 0.4271, 0.6082], ["H", "8f", 0.0752, 0.0942, 0.5044], ["H", "8f", 0.1205, 0.3521, 0.4922], ["H", "8f", 0.1401, 0.4294, 0.8684], ["H", "8f", 0.1743, 0.0023, 0.848], ["H", "8f", 0.1827, 0.1794, 0.6052], ["H", "8f", 0.2399, 0.1247, 0.8063], ["H", "8f", 0.2575, 0.337, 0.9453], ["Cl", "4e", 0, 0.4513, 0.25]], "relaxed_in": "r²SCAN+rVV10", "starting_structure": "a measured one from the Crystallography Open Database"}, "values": {"electron_mass_mₑ": "over 50", "electron_masses_by_direction_mₑ": {"at 2° from [10−1]": "over 50", "along b": "over 50", "at 5° from [101]": "over 50"}, "electron_density_of_states_mass_mₑ": 26, "effective_density_of_conduction_states_at_300_K_per_cm3": 3.4e+21, "conduction_bottom_at": "zone-boundary point k = (0.5, 0.5, −0.5)", "distance_to_the_next_conduction_band_of_its_spin_eV": 0.0, "distance_to_the_conduction_bottom_of_the_other_spin_eV": 0.18, "hole_mass_mₑ": "over 50", "hole_masses_by_direction_mₑ": {"along b": "over 50", "at 14° from [10−1]": "over 50", "at 21° from [101]": "over 50"}, "hole_density_of_states_mass_mₑ": 32, "effective_density_of_valence_states_at_300_K_per_cm3": 4.6e+21, "valence_top_at": "zone-boundary point k = (0.5, 0.5, 0)", "distance_to_the_next_valence_band_of_its_spin_eV": 0.0, "distance_to_the_valence_top_of_the_other_spin_eV": 1.6}, "ground_state": {"method": "r²SCAN+rVV10", "program": "dft", "energy_above_hull_meV_per_atom": 26, "magnetic_order": "ferromagnetic", "kind_of_order_is_decided_in_this_method": false}, "notes_on_the_results": {"notes": ["The conduction band comes within 0.02 eV of its bottom at the zone-boundary point k = (0.5, 0.5, 0) too.", "Electrons, whose edge lies at the zone-boundary point k = (0.5, 0.5, −0.5): 2000 mₑ at 2° from [10−1], 4700 along b and 9500 at 5° from [101], with a harmonic mean of 3600. Their band comes within 0.02 eV of that edge at the zone-boundary point k = (0.5, 0.5, 0), where the gap counts as direct. Their density-of-states mass, that of one band with both spins which would hold as many carriers as all their valleys do, is 26.2 mₑ. Two bands of one spin meet at the edge, to within 5 meV. The other spin's edge lies about 0.18 eV higher.", "Holes, whose edge lies at the zone-boundary point k = (0.5, 0.5, 0): 1400 mₑ along b, 2400 at 14° from [10−1] and 3800 at 21° from [101], with a harmonic mean of 2100. Their density-of-states mass, that of one band with both spins which would hold as many carriers as all their valleys do, is 32.1 mₑ. At the edge's own wavevector, the next band of its spin lies 0.01 eV lower. Among the states within 0.1 eV of the edge, that vertical distance falls to zero. The other spin's edge lies about 1.60 eV lower.", "The gap of these bands, 2.03 eV, is well under HSE06's, 4.24, so their edges may be other states than the real ones, or have other shapes.", "The interpolation failed our checks on a uniform k-mesh of 96 points, so these masses are from one of 594, with any finer points near the band edges.", "The remaining notes are on the crystal's structure and ground state.", "Its volume ends 5% smaller than in the measured structure from which it began. The calculation leaves out thermal and zero-point expansion.", "The magnetic order is undecided, since the lowest states are too close to rank with confidence.", "The magnetic order is in doubt, since the runs that ranked the orders may have filled the orbitals differently."]}, "run_times": {"this_property": ["r²SCAN+rVV10 single point with band energies, 15 runs (72 atoms, 63 k-points, spin-polarised): from 1.9 min (bands at 1 k-point) to 9.2 min (bands at 168 k-points) on 16 vCPUs, summing to 65 min.", "BoltzTraP2, band interpolation and Boltzmann transport, 3 runs (72 atoms, 12 bands): from 3 s (32 irreducible k-points) to 4 s (168 irreducible k-points) on 4 vCPUs (Intel Xeon), summing to 11 s.", "Together these used 17 vCPU-hours."]}}